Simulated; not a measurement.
{"formula": "In7AlAs8", "space_group": "F-43m", "property": "self-trapping of a carrier as a small polaron", "of": {"carrier": "hole"}, "method": {"name": "r²SCAN+rVV10 supercell at one k-point, searched from several distortions in PBEsol, with the carrier's self-interaction avoided by taking its energy from an orbital of the distorted, neutral cell and its forces from a run with a twentieth of it", "program": "VASP 6.6.1, with our DFT code for the permittivities", "known_error": "In 34 cases in oxides and halides, of which only three were free holes, it agreed with measurement on whether a carrier traps itself."}, "notes": ["A starting distortion around a single atom was calculated for As and In, and for no other element.", "Only a few of the crystal's bonds and sites were distorted, so a trap elsewhere isn't ruled out."], "caution": "The crystal's structure or ground state is in some doubt; see the notes after the results.", "values": {"trapping_energy_eV": 0.0}, "structure": {"cell": {"a": 12.055}, "sites": [["In", "4a", 0, 0, 0], ["In", "24g", 0.0007, 0.25, 0.25], ["Al", "4b", 0.5, 0.5, 0.5], ["As", "16e", 0.3804, 0.3804, 0.3804], ["As", "16e", 0.875, 0.875, 0.875]], "relaxed_in": "r²SCAN+rVV10", "starting_structure": "an ordered model of a disordered alloy, made by putting other elements into a structure from the Materials Project or the Crystallography Open Database and relaxing it with the learned potential PET-OMat"}, "ground_state": {"method": "r²SCAN+rVV10", "program": "our DFT code", "energy_above_hull_meV_per_atom": 8, "magnetic_order": "none"}, "notes_on_the_results": {"notes": ["The supercell has 64 atoms, and its images lie 12.1 Å apart. In that cell, at one mean-value k-point, away from Γ, VASP relaxed four starting distortions with PBEsol, in which none bound the hole, and then the likeliest of them with r²SCAN+rVV10. In r²SCAN+rVV10, at that k-point, the undistorted cell's highest filled orbital is 75% on As and 25% on In, counting only what lies within spheres about the atoms.", "No self-trapped hole was found. From the likeliest starting structure it spread too far to count as localised in both functionals, even when the forces that it exerts on the atoms were artificially increased. So the trapping energy is given as 0. A large polaron, wider than the cell, isn't ruled out.", "The remaining notes are on the crystal's structure and ground state.", "In r²SCAN+rVV10, a gap as narrow as this crystal's is often half the real one, or less."]}, "run_times": {"this_property": ["Our DFT code, r²SCAN single point, 2 runs (16 atoms): 6 s (3×3×3 k-mesh) and 12 s (5×5×5 k-mesh) on 4 vCPUs (AMD EPYC).", "Our DFT code, r²SCAN single point with band energies (16 atoms, 4×4×4 k-mesh, bands at 32 k-points): 15 s on 16 vCPUs (AMD EPYC).", "Our DFT code, r²SCAN single point with band energies (16 atoms, 4×4×4 k-mesh, bands at 2 k-points): 10 s on 4 vCPUs (AMD EPYC).", "Our DFT code, r²SCAN DFPT permittivity and Born charges with their ground state (16 atoms, 3×3×3 k-mesh): 1.9 min on 16 vCPUs (AMD EPYC).", "Our DFT code, r²SCAN DFPT Γ-point phonons with their ground state (16 atoms, 3×3×3 k-mesh): 11 min on 16 vCPUs (AMD EPYC)."]}}